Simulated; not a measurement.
{"material": "amorphous Ta₇₆Nb₂₄ oxide", "nominal_atomic_percent": {"Nb": 6.86, "O": 71.43, "Ta": 21.71}, "how_its_cells_were_made": "The learned potential PET-MAD-S 1.6 cooled 6 melts of about 98 atoms (starting temperature 3900 to 4300 K) at 86 to 95 K/ps, with its pressure corrected to DFT's, to 45% of their starting temperature, and then to 300 K in a few ps. VASP, in r²SCAN+rVV10 without spin, then relaxed each glass's atoms and volume at 0 K. Springs kept the hot anions from pairing. So fast a quench leaves more disorder than a real glass has, and the composition may really crystallise or unmix.", "cell": "Number 3 of 6. One cell's values scatter about the glass's.", "atoms_in_the_cell": {"Nb": 6, "O": 70, "Ta": 22}, "structure": {"method": "A learned potential's quench, last relaxed in r²SCAN+rVV10 by our DFT code.", "cubic_cell_side_angstrom": 11.203, "positions_angstrom": {"Nb": [[1.33, 1.22, 7.7], [6.39, 2.86, 3.03], [0.93, 10.84, 4.63], [5.11, 1.27, 8.87], [5.47, 3.53, 6.08], [6.03, 9.55, 2.94]], "O": [[3.59, 0.09, 8.13], [4.66, 8.66, 8.38], [8.98, 10.99, 3.36], [4.02, 3.99, 0.2], [6.76, 4.45, 10.9], [5.55, 2.27, 4.55], [9.71, 7.88, 5.38], [11.12, 7.0, 7.28], [9.45, 3.92, 0.2], [4.47, 9.13, 1.74], [0.34, 4.09, 1.65], [1.69, 6.37, 4.55], [3.73, 6.8, 11.13], [9.45, 4.33, 3.03], [9.71, 2.45, 5.01], [0.62, 3.89, 9.85], [10.54, 10.6, 5.61], [6.34, 4.72, 3.31], [2.21, 8.01, 1.82], [8.02, 2.09, 2.84], [5.76, 6.29, 1.15], [9.49, 10.48, 0.52], [8.93, 3.48, 8.69], [3.44, 0.44, 1.64], [11.14, 6.67, 2.56], [5.57, 5.25, 6.81], [0.53, 1.09, 3.68], [3.69, 7.08, 6.57], [7.98, 1.6, 0.09], [1.78, 2.16, 0.39], [1.41, 8.64, 5.26], [8.37, 1.25, 7.26], [1.89, 0.48, 6.05], [3.85, 4.98, 9.07], [8.42, 6.42, 1.93], [11.13, 8.77, 9.9], [2.33, 2.64, 8.31], [10.84, 9.19, 3.45], [5.94, 6.45, 9.28], [9.06, 6.84, 8.57], [3.32, 5.76, 2.67], [9.35, 10.39, 8.93], [2.02, 9.92, 3.24], [10.27, 1.8, 1.71], [7.13, 7.51, 6.97], [3.06, 3.12, 2.67], [10.61, 1.36, 10.26], [9.61, 4.88, 6.48], [10.38, 6.32, 11.02], [1.11, 11.01, 8.95], [1.79, 5.16, 6.97], [3.76, 4.15, 5.17], [4.76, 2.39, 7.3], [6.91, 10.77, 1.75], [5.47, 7.51, 3.33], [6.51, 2.42, 9.22], [1.95, 8.58, 7.82], [1.37, 6.27, 9.35], [8.01, 9.94, 6.09], [3.1, 9.59, 10.67], [5.48, 2.24, 1.59], [6.31, 10.97, 8.61], [0.93, 10.56, 0.57], [7.36, 3.35, 6.22], [7.88, 6.18, 4.95], [4.26, 1.42, 10.46], [0.84, 3.71, 4.24], [7.71, 8.59, 3.55], [5.48, 10.46, 4.27], [10.97, 2.08, 7.34]], "Ta": [[10.8, 10.64, 10.35], [7.98, 3.2, 10.29], [2.53, 4.49, 3.87], [9.18, 3.03, 6.79], [9.2, 9.58, 4.58], [2.08, 4.6, 8.7], [10.08, 5.49, 1.53], [5.07, 5.44, 10.68], [10.55, 2.85, 3.39], [3.58, 2.32, 0.98], [4.13, 7.16, 1.73], [7.16, 6.48, 3.32], [8.57, 0.53, 1.61], [0.05, 2.85, 0.09], [2.59, 10.06, 1.3], [5.46, 7.01, 7.57], [9.03, 6.67, 6.63], [7.99, 10.78, 7.76], [1.08, 7.94, 3.41], [1.81, 7.14, 6.48], [3.13, 9.61, 8.81], [10.83, 7.05, 9.33]]}}, "density": {"method": "The volume that VASP's r²SCAN+rVV10 gave after the learned potential's quench.", "known_error": "It was 4% from the measured density (root mean square) in 45 oxide glasses and dense films.", "g_per_cm3": 6.68}, "thermal_conductivity": {"method": "Calculated by the harmonic theory of Allen and Feldman, in r²SCAN+rVV10 without spin, by our plane-wave PAW DFT code. That relaxed the cell's atoms again at its volume, to 0.003 eV/Å, and found its force constants by perturbation theory, at 500 eV and Γ. They were interpolated to 4×4×4 wavevectors, with the long-ranged forces of the Born charges. A mode's diffusivity sums its couplings to the others by the heat flux, and we gave that sum's delta function a Gaussian's standard deviation of 1.1 meV, which is four spacings of the lower half of the modes. The modes have Bose–Einstein statistics, and the structure is frozen at every temperature. Anharmonicity, the long free paths of sound waves, any electrons' heat and a film's interfaces are left out.", "known_error": "It usually reads low, and it failed its check on films. For about 55 bulk oxide glasses at room temperature, it gave a median 0.8 of the measured value, and 0.65 to 1.1 for eight in ten. About a quarter of those were measured as diffusivities, which we multiplied by our own heat capacities. For 19 oxide and nitride films the median was 0.8 too, but that range was 0.5 to 1.6, and it predicted the changes between one laboratory's films no better than assuming none. In–Zn and In–Ga–Zn oxides read 0.45 to 0.75, and no oxide of Hf or Zr could be checked. Other temperatures are nearly unchecked, and the cold values can be much lower still, as Si₃N₄'s was at 100 K.", "at_300_k_w_per_m_k": 0.678, "along_x_y_and_z_at_300_k_w_per_m_k": [0.658, 0.7, 0.676], "by_temperature_w_per_m_k": {"100 K": 0.377, "150 K": 0.497, "200 K": 0.578, "250 K": 0.636, "300 K": 0.678, "400 K": 0.734, "500 K": 0.768, "600 K": 0.789}}, "dielectric_response": {"method": "Perturbation theory in r²SCAN+rVV10 by our DFT code, on a shifted 2×2×2 mesh, with the ions' part from the harmonic modes at Γ. One soft mode can dominate that part in a cell.", "known_error": "These weren't themselves checked against measurements. In 356 oxide cells both constants were a median 2% above those of a method in VASP, whose static constant erred by about 25% against measured oxides. That one was 1.6 to 1.8 times too high for five of nine films with much La or Zr, and only 0.4 to 0.6 of the four highest measured constants, those of Nb₂O₅, SrTa₂O₆, LaLuO₃ and a bismuth borate.", "electronic_dielectric_constant": 4.32, "static_dielectric_constant": 21.3, "mean_born_charges_e": {"Nb": 5.63, "O": -2.56, "Ta": 6.61}}, "run_times": ["r²SCAN+rVV10 relaxation, perturbation theory with a field and Allen–Feldman sums in our DFT code (98 atoms): 506 s on 16 vCPUs (AMD EPYC)."]}